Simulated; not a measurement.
{"formula": "CsGdSe4", "space_group": "P4/nbm", "property": "refractive index and optical absorption", "method": {"name": "r²SCAN+rVV10 by independent particles, moved to HSE06's gap, without excitons, local fields, phonons or spin–orbit coupling", "program": "dft", "known_error": "We have no test on magnets, and in our tests on 54 other crystals with direct gaps over 1.2 eV, it missed the refractive index measured below the gap by 3% on average."}, "notes": ["The onsets share the error of HSE06's gap. In our tests on 150 semiconductors to which it gave 1 to 4 eV, HSE06 missed the measured gap by 0.3 eV on average, and was up to about 1 eV too narrow in ionic ones.", "The remaining notes are on the crystal's structure and ground state.", "r²SCAN+rVV10 can choose the wrong magnetic order, or give one to a crystal that really has none."], "caution": "The crystal's structure or ground state is in some doubt; see the notes after the results.", "values": {"refractive_index_at_long_wavelengths": 2.58, "electronic_permittivity": 6.63, "refractive_index_at_589_nm": 2.89, "refractive_index_at_589_nm_by_polarisation": {"across c": 3.11, "along c": 2.39}, "birefringence_at_long_wavelengths": 0.486, "birefringence_at_589_nm": 0.718, "abbe_number": null, "onset_of_direct_absorption_at_1_per_μm_eV": 2.26, "onset_above_band_gap_eV": 0.93, "onset_of_direct_absorption_at_10_per_μm_eV": 2.67, "direct_absorption_at_589_nm_per_μm": 0, "efficiency_of_an_ideal_solar_cell_0.5_μm_thick_by_direct_absorption_percent": 9.0}, "structure": {"origin_choice": 2, "cell": {"a": 6.299, "c": 8.935}, "sites": [["Cs", "2a", 0.25, 0.25, 0], ["Gd", "2b", 0.25, 0.25, 0.5], ["Se", "8m", 0.1153, 0.8847, 0.3073]], "relaxed_in": "r²SCAN+rVV10", "starting_structure": "a calculated one, made by putting other elements into a structure from the Materials Project or the Crystallography Open Database and relaxing it with the learned potential PET-OMat"}, "ground_state": {"method": "r²SCAN+rVV10", "program": "dft", "energy_above_hull_meV_per_atom": 0, "magnetic_order": "antiferromagnetic"}, "notes_on_the_results": {"notes": ["Every transition is moved up by 0.46 eV, which makes the least direct gap 2.02 eV, as in HSE06. The band gap in HSE06 is 1.33 eV, and without phonons nothing is absorbed between the two.", "The transition across r²SCAN+rVV10's least direct gap, at Γ, is forbidden or nearly so: its Kane energy 2|p|²/m is under 0.01 eV. The first transition at that point whose mean Kane energy is 1 eV or more lies 2.43 eV higher.", "Some polarisation reaches 1 per μm at 2.24 eV, and at 2.53 eV all of them do, a spread of 0.29 eV. By axis, it is first reached at 2.24 eV across c and 2.53 eV along c.", "Up to 9 eV, the mean ε₂, smoothed by 0.1 eV, has peaks of 4.1 at 3.1 eV, 9.6 at 4.2 eV, 9.1 at 4.7 eV and 6.9 at 6.6 eV.", "The mean index rises by 0.4030 from 656 to 486 nm, for an Abbe number of 4.7, which doesn't count, since the crystal absorbs at or near those wavelengths.", "Sunlight (AM1.5G) offers 35.2 mA/cm² above the band gap of 1.33 eV, of which a film 500 nm thick on a mirror, with no reflection at its front, absorbs 9.8 by direct transitions. With only the radiative loss of a perfect absorber with that gap, a film's efficiency would be 9.0%. With so indirect a gap a real film also absorbs with a phonon's help, as silicon does, and could be far more efficient.", "In a magnet one shift for all transitions is crude, and those within an ion's own shell, which colour many such crystals, are missing. Local fields, which are strong in a molecule or a molecular ion, would lower the index most along its bonds, and can halve the birefringence. r²SCAN+rVV10 misplaces the f levels of Gd, so the transitions from or to them are unreliable.", "The remaining notes are on the crystal's structure and ground state.", "At its size, the gap in r²SCAN+rVV10 is typically 20 to 40% too narrow, by our tests, and can be under half the real one."]}, "run_times": {"this_property": ["HSE06 single point with band energies (12 atoms, 32 k-points, bands at 2 k-points, spin-polarised): 40 s on 16 vCPUs (AMD EPYC).", "PBEsol+U single point (12 atoms, 8 k-points, spin-polarised): 9 s on 4 vCPUs (Intel Xeon).", "HSE06 single point (12 atoms, 32 k-points, spin-polarised): 75 s on 16 vCPUs (Intel Xeon).", "r²SCAN+rVV10 single point with independent-particle optics (12 atoms, 108 k-points, 178 bands, k·p interpolation between the k-points, spin-polarised): 3.7 min on 4 vCPUs (Intel Xeon).", "r²SCAN+rVV10 single point with independent-particle optics (12 atoms, 108 k-points, 1 k-point for the optics, 47 empty bands, spin-polarised): 40 s on 16 vCPUs (AMD EPYC).", "Together these used 57 vCPU-minutes."]}}